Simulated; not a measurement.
{"formula": "NaMgBr3", "space_group": "P-6c2", "property": "refractive index and optical absorption", "method": {"name": "r²SCAN+rVV10 by independent particles, moved to HSE06's gap, without excitons, local fields, phonons or spin–orbit coupling", "program": "dft", "known_error": "In our tests on 54 crystals with direct gaps over 1.2 eV, it missed the refractive index measured below the gap by 3% on average, while Abbe numbers were about a quarter too high, and absorption near the edge was often only half the measured."}, "notes": ["The onsets rest on HSE06's gap, which is too narrow in such halides, and leave out excitons, which lower a real edge and so take back part of that error. In our tests on five, that gap lay from 1.5 eV under the measured edge of absorption to 0.3 above it.", "The remaining notes are on the crystal's structure and ground state.", "The gap of a halide in r²SCAN+rVV10 is typically 25 to 35% too narrow, by our tests."], "caution": "Some of these results are doubtful; see the notes after them.", "structure": {"cell": {"a": 6.811, "c": 6.675}, "sites": [["Na", "2a", 0, 0, 0], ["Mg", "2c", "1/3", "2/3", 0], ["Br", "6k", 0.0207, 0.3623, 0.25]], "relaxed_in": "r²SCAN+rVV10", "starting_structure": "a calculated one from the Alexandria database"}, "values": {"refractive_index_at_long_wavelengths": 1.77, "electronic_permittivity": 3.14, "refractive_index_at_589_nm": 1.8, "refractive_index_at_589_nm_by_polarisation": {"across c": 1.8, "along c": 1.82}, "birefringence_at_long_wavelengths": 0.018, "birefringence_at_589_nm": 0.019, "abbe_number": 37, "onset_of_direct_absorption_at_1_per_μm_eV": 5.46, "onset_above_band_gap_eV": 0.02, "onset_of_direct_absorption_at_10_per_μm_eV": 6.33, "direct_absorption_at_589_nm_per_μm": 0, "efficiency_of_an_ideal_solar_cell_0.5_μm_thick_by_direct_absorption_percent": 0.0}, "ground_state": {"method": "r²SCAN+rVV10", "program": "dft", "energy_above_hull_meV_per_atom": 60, "magnetic_order": "none"}, "notes_on_the_results": {"notes": ["Every transition is moved up by 0.48 eV, which makes the least direct gap 5.43 eV, as in HSE06. That is also its band gap.", "The transition across r²SCAN+rVV10's least direct gap, at Γ, is allowed: its Kane energy 2|p|²/m is 7.10 eV, as a mean over polarisations (11 across c and 0.00 along c). That is summed over the 2 transitions within about 0.03 eV of the lowest.", "Some polarisation reaches 1 per μm at 5.44 eV, and at 5.81 eV all of them do, a spread of 0.37 eV. By axis, it is first reached at 5.44 eV across c and 5.81 eV along c.", "Up to 12 eV, the mean ε₂, smoothed by 0.1 eV, has a peak of 6.8 at 8.6 eV.", "Spin–orbit coupling, which is left out, narrows the least direct gap by 0.19 eV, and may move the onsets by as much."]}, "run_times": {"this_property": ["HSE06 single point with band energies (10 atoms, 3×3×3 k-mesh, bands at 4 k-points): 22 s on 16 vCPUs (Intel Xeon).", "r²SCAN+rVV10 single point with independent-particle optics (10 atoms, 80 k-points, 89 bands, k·p interpolation between the k-points): 63 s on 4 vCPUs (Intel Xeon).", "r²SCAN+rVV10 single point with independent-particle optics (10 atoms, 80 k-points, 1 k-point for the optics, 28 empty bands): 33 s on 4 vCPUs (Intel Xeon).", "Together these used 12 vCPU-minutes."]}}